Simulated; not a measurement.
{"formula": "C2H4Li2N2O6S", "space_group": "P2_1/c", "property": "refractive index and optical absorption", "method": {"name": "r²SCAN+rVV10 by independent particles, moved to HSE06's gap, without excitons, local fields, phonons or spin–orbit coupling", "program": "dft", "known_error": "In our tests on 54 crystals with direct gaps over 1.2 eV, it missed the refractive index measured below the gap by 3% on average, while Abbe numbers were about a quarter too high, and absorption near the edge was often only half the measured."}, "notes": ["Local fields, which are strong in a molecule or a molecular ion, would lower the index most along its bonds, and can halve the birefringence, though they hardly changed a carbonate's.", "Coordinates of k are in the reciprocal axes of the conventional cell.", "The remaining notes are on the crystal's structure and ground state.", "The gap in r²SCAN+rVV10 is typically 20 to 30% too narrow, by our tests."], "structure": {"cell": {"a": 7.205, "b": 11.042, "c": 9.683, "beta": 124.25}, "sites": [["Li", "4e", 0.2116, 0.0497, 0.1834], ["Li", "4e", 0.2103, 0.0128, 0.5017], ["C", "4e", 0.3009, 0.6281, 0.4996], ["C", "4e", 0.4773, 0.0885, 0.8381], ["O", "4e", 0.0613, 0.6223, 0.062], ["O", "4e", 0.1186, 0.5938, 0.4689], ["O", "4e", 0.1401, 0.5709, 0.8002], ["O", "4e", 0.2955, 0.1934, 0.0796], ["O", "4e", 0.3419, 0.1515, 0.4244], ["O", "4e", 0.4782, 0.0237, 0.734], ["N", "4e", 0.2987, 0.1321, 0.8293], ["N", "4e", 0.3401, 0.6999, 0.4064], ["H", "4e", 0.0162, 0.1941, 0.5032], ["H", "4e", -0.0203, 0.5879, 0.7485], ["H", "4e", 0.159, 0.6509, 0.1775], ["H", "4e", 0.2104, 0.6511, 0.8307], ["S", "4e", 0.3887, 0.2243, 0.9851]], "relaxed_in": "r²SCAN+rVV10", "starting_structure": "a measured one from the Crystallography Open Database"}, "values": {"refractive_index_at_long_wavelengths": 1.66, "electronic_permittivity": 2.77, "refractive_index_at_589_nm": 1.69, "refractive_index_at_589_nm_by_polarisation": {"at 45° from c": 1.62, "along b": 1.65, "at 11° from a": 1.78}, "birefringence_at_long_wavelengths": 0.138, "birefringence_at_589_nm": 0.157, "abbe_number": 40, "onset_of_direct_absorption_at_1_per_μm_eV": 4.97, "onset_above_band_gap_eV": 0.06, "onset_of_direct_absorption_at_10_per_μm_eV": 5.21, "direct_absorption_at_589_nm_per_μm": 0, "efficiency_of_an_ideal_solar_cell_0.5_μm_thick_by_direct_absorption_percent": 0.0}, "ground_state": {"method": "r²SCAN+rVV10", "program": "dft", "energy_above_hull_meV_per_atom": 139, "magnetic_order": "none"}, "notes_on_the_results": {"notes": ["Every transition is moved up by 1.08 eV, which makes the least direct gap 4.91 eV, as in HSE06. That is also its band gap.", "The transition across r²SCAN+rVV10's least direct gap, at the zone-boundary point k = (0.5, 0, 0), is weak: its Kane energy 2|p|²/m is 0.06 eV, as a mean over polarisations. That is summed over the 2 transitions within about 0.03 eV of the lowest. The first transition at that point whose mean Kane energy is 1 eV or more lies 0.64 eV higher.", "Some polarisation reaches 1 per μm at 4.93 eV, and at 5.13 eV all of them do, a spread of 0.20 eV. The first polarisation lies at 19° from a and the last at 57° from c, 86° apart.", "Up to 12 eV, the mean ε₂, smoothed by 0.1 eV, has peaks of 2.6 at 5.6 eV, 0.47 at 7.1 eV, 3.3 at 8.9 eV and 2.9 at 10.4 eV.", "The onsets share the error of HSE06's gap. In our tests on crystals other than halides to which it gave 4 to 6 eV, HSE06 missed 14 measured band gaps by 0.4 eV on average, nearly always too narrow, and 28 edges of absorption by as much, either way."]}, "run_times": {"this_property": ["HSE06 single point with band energies (68 atoms, 8 k-points, bands at 5 k-points): 36 s on 16 vCPUs (AMD EPYC).", "r²SCAN+rVV10 single point with independent-particle optics (68 atoms, 36 k-points, 298 bands, k·p interpolation between the k-points): 72 s on 16 vCPUs (AMD EPYC).", "r²SCAN+rVV10 single point with independent-particle optics (68 atoms, 36 k-points, 1 k-point for the optics, 101 empty bands): 41 s on 16 vCPUs (AMD EPYC).", "Together these used 40 vCPU-minutes."]}}